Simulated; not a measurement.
{"formula": "BaRuV2O8", "space_group": "P-3", "property": "relaxed structure and formation energy", "method": {"name": "r²SCAN", "program": "dft", "known_error": "On oxides and halides in our tests, it missed measured formation enthalpies by 0.07 eV per atom and volumes by 1% on average. Its competing phases and elements may have used any of our builds. Put on one zero, their energies agreed within 0.13 meV per atom in nine of ten, but about one magnetic run in fifty ended in another state."}, "notes": ["A learned potential took the relaxation's first steps, and DFT finished it. No distortion of lower symmetry was looked for, except any that an order of spins or orbitals brings, so the crystal may be unstable against one.", "The hull is built from a list of measured and predicted phases of these elements, in the same method. Most of those were relaxed by a learned potential and then loosely by DFT, which in a few left the potential's cell as it was.", "In our tests the cohesive energies of 22 transition metals missed by 0.4 eV per atom on average, and a compound carries its elements' errors in proportion.", "A label such as O1 counts that element's sites, in the structure's order.", "The formation energy is relative to bcc Ba, hcp Ru, bcc V and O₂ molecules.", "Our list of phases has no other structure of this formula, so none was compared.", "Its gap is called direct or indirect in the zone of the magnetic cell, which is twice as large as the crystal's primitive cell and folds its bands.", "The calculation leaves out spin–orbit coupling, which is strong on Ru, and can change or remove the moments, and with them the order and any gap.", "r²SCAN can choose the wrong magnetic order, or give one to a crystal that really has none."], "caution": "Some of these results are doubtful; see the notes after them.", "structure": {"cell": {"a": 5.33, "c": 7.288}, "sites": [["Ba", "1a", 0, 0, 0], ["Ru", "1b", 0, 0, 0.5], ["V", "2d", "1/3", "2/3", 0.2681], ["O", "2d", "1/3", "2/3", 0.0416], ["O", "6g", 0.0772, 0.32, 0.335]], "relaxed_in": "r²SCAN", "before_relaxation": {"source": "a calculated one from the Alexandria database", "space_group": "P-3", "cell": {"a": 5.584, "c": 7.263}, "sites": [["Ba", "1a", 0, 0, 0], ["Ru", "1b", 0, 0, 0.5], ["V", "2d", "1/3", "2/3", 0.2628], ["O", "2d", "1/3", "2/3", 0.0309], ["O", "6g", 0.1326, 0.3201, 0.334]]}}, "values": {"formation_energy_eV_per_atom": -2.392, "energy_above_hull_meV_per_atom": 39, "cohesive_energy_eV_per_atom": 5.76, "band_gap_eV": 0.44, "gap_is_direct": false, "least_direct_gap_eV": 0.56, "density_g_per_cm3": 4.34, "volume_Å3_per_atom": 14.94, "magnetic_order": "antiferromagnetic", "kind_of_order_is_decided_in_this_method": true, "net_moment_μB_per_formula_unit": 0.0, "dimensions_of_bonding": 3, "is_polar": false, "nearest_neighbours_Å": {"V–O": 1.65, "Ru–O": 1.96, "Ba–O": 2.89}, "neighbours": {"Ba": "12 O (6 at 2.89 and 6 at 3.09 Å) [distorted BaO₁₂ cuboctahedron]", "Ru": "6 O at 1.96 Å [RuO₆ octahedron, angles 86 to 94°]", "V": "4 O (1 at 1.65 and 3 at 1.73 Å) [VO₄ tetrahedron, angles 106 to 112°]", "O1": "1 V at 1.65 Å and 3 Ba at 3.09 Å", "O2": "1 V at 1.73 Å, 1 Ru at 1.96 Å (V–O–Ru 145°) and 1 Ba at 2.89 Å"}, "shortest_distances_of_other_pairs_Å": {"Ru–V": 3.51, "Ba–Ru": 3.64, "Ba–V": 3.65}, "lowest_mixture_of_other_formulas": [{"formula": "BaV2O6", "space_group": "C222", "share_of_atoms": 0.75, "formation_energy_eV_per_atom": -2.843, "structure_is_from": "the Materials Project"}, {"formula": "RuO2", "space_group": "P4_2/mnm", "share_of_atoms": 0.25, "formation_energy_eV_per_atom": -1.193, "structure_is_from": "the Materials Project"}], "energy_above_that_mixture_meV_per_atom": 39}, "notes_on_the_results": {"notes": ["Through its 12 O, Ba shares faces with 2 Ru, and edges with 6 Ba and 6 V. Through its 6 O, Ru shares faces with 2 Ba, and corners with 6 V. Through its 4 O, V shares edges with 3 Ba, and corners with 3 Ru.", "In its magnetic order, a distortion strains the crystal by up to 0.8% and shifts atoms by up to 0.07 Å, which is averaged out in the structure that is given. Before that averaging, Ru has 6 O (2 at 1.92, 2 at 1.97 and 2 at 1.98 Å).", "Without a U, the gap in r²SCAN of a compound with moments on an open d shell can be several times too narrow."]}, "run_times": {"relaxation_and_ground_state": ["The learned potential PET-OMat, first guess at the structure, which DFT may not use (12 atoms): 13 s on 4 vCPUs (AMD EPYC).", "r²SCAN single point, 5 runs (12 atoms): from 10 s (144 k-points, light settings) to 23 s (144 k-points, spin-polarised, light settings) on 4 vCPUs (AMD EPYC), summing to 76 s.", "r²SCAN single point, 21 runs (spin-polarised): from 6 s (12 atoms, 192 k-points, light settings) to 97 s (24 atoms, 324 k-points) on 16 vCPUs (AMD EPYC), summing to 8.0 min.", "r²SCAN relaxation, 2 runs (spin-polarised): 25 s (12 atoms, 192 k-points, 11 steps) and 47 s (24 atoms, 64 k-points, 12 steps) on 16 vCPUs (AMD EPYC).", "r²SCAN single point with band energies, 2 runs (24 atoms, 324 k-points, spin-polarised): 1.9 min (bands at 67 k-points) and 2.5 min (bands at 198 k-points) on 16 vCPUs (AMD EPYC).", "Together these used 3.7 vCPU-hours."]}}